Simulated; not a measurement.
{"material": "amorphous SiO₂/largely crystalline HfO₂ with an oxide layer of 50% Bi and 50% Sc, at 3.6×10¹⁴ cations/cm²", "family": "thinner and thicker dipole layers between amorphous silica and largely crystalline hafnia", "design": {"dopant": "Sc", "codopant": "Bi", "share": 50, "cations": 4}, "added_cations_1e14_per_cm2": {"Bi": 1.81, "Sc": 1.81}, "method": "Learned potentials made this structure. NEP89 quenched the two films, and PET-MAD relaxed them, and then, with every mass set to 25 u, melted the middle of the stack at 5000 K, held it at 3200 K for 4.5 ps, cooled it to 1400 K in 9 ps and then to 100 K, and relaxed it. r²SCAN at 500 eV (PAW, Γ point, dipole correction) then relaxed it for up to 12 steps, towards 0.12 eV/Å. Atoms tagged 0 stayed where the potentials put them, and those tagged 2 moved as one body. The undoped stacks' and crystalline oxides' values were calculated beforehand in the DFT code, with the same PAW files. A threshold shift is the vacuum step of a blank, which is the same stack with a layer of HfO₂, less this stack's. The blank's layer has as many cations as this one. What HSE06 adds to the blank is taken from a blank with eight. No cell was tested for whether bonds still join the silica to the hafnia.", "check_against_measurements": "At this dose the method failed its check. With La, Al and Y, mean shifts from the blank were 0.165 V off, where predicting no shift gives 0.166, though the three came out in the measured order. From the stack with no layer, which wasn't the check's zero, they were 0.05 V off. The measured values were interpolated or scaled from other doses, and the other elements and quantities are unchecked at this one. No measured shift was compared for Bi. Measured with Sc alone, in other stacks: −0.05 V for a whole film of its oxide, with fixed charge taken out (Adachi et al., ECS Transactions 11(4), 157, 2007).", "limits": "There is no silicon channel, gate metal or fixed charge, and the layer was put at the interface by hand. The potentials have no explicit long-range electrostatics. PET-MAD's energies favour large dipoles more than r²SCAN's do, so it probably exaggerates differences between layers. The slab's free faces can set its gap. The melt's height is fixed by an assumed volume for each oxide, which the added thickness mostly repeats.", "note": "This is one small glass. Its step scatters from glass to glass by 0.6 to 1.2 V, depending on the layer, so only the mean of many is a prediction. A state's shares are as the DFT code divides it among the atoms, and another division would give other shares.", "zero_of_the_shifts": "The blank only adds HfO₂ to HfO₂, which should shift nothing, yet its vacuum step lies 0.21 ± 0.05 V from that of the stack with no layer, for an unknown cause. So the zero of these shifts is unsure by about that much, and those from the blank were mostly more negative than the measured ones.", "threshold_shift_of_all_cells_V": {"mean": -0.332, "standard_error": 0.062, "cells": 126, "mean_from_the_stack_with_no_layer": -0.119}, "r2SCAN": {"vacuum_step_hafnia_less_silica_eV": -0.886, "slab_gap_eV": 3.473, "highest_filled_state_shares": {"O": 0.95, "Si": 0.0, "Hf": 0.04, "Sc": 0.0, "Bi": 0.0}, "lowest_empty_state_shares": {"O": 0.43, "Si": 0.03, "Hf": 0.01, "Sc": 0.0, "Bi": 0.53}, "threshold_shift_V": 0.373, "largest_force_left_eV_per_angstrom": 0.12, "dopants": {"Bi": {"effective_coordination_number": 3.24, "oxygen_bond_angstrom": 2.175, "share_of_its_oxygens_on_Si": 0.67, "share_of_its_oxygens_on_Hf": 0.33}, "Sc": {"effective_coordination_number": 4.59, "oxygen_bond_angstrom": 2.076, "share_of_its_oxygens_on_Si": 0.44, "share_of_its_oxygens_on_Hf": 0.67}}, "Si_O_Si_bridges": 41, "oxygens_on_one_Si": 14, "O_O_bonds": 0}, "structure_from_the_learned_potentials": {"cell_angstrom": [10.5, 10.5, 28.0], "elements": "O O O Si O O Si O O Si Si Si O O Si Si O Si O Si O Si Si Si O O Si O Si O O O Si Si O O Si O O Si O O Si O O O O O O O O O O Si O Si Si O O Si O O O O O O O O Si O O O O Hf Hf O O O O O O O O Hf Hf O O Hf O O O Hf O O O O Hf Hf O O O O Hf O Hf O O O Hf O Hf Hf O O O O O Hf Hf Hf O O O Hf Hf O O Hf O Hf O O O Hf O Hf O O O O Hf O Hf O O Sc O Sc Bi O Bi O O O", "tags": "0110111100111100010000100000110111010111101111010000110011100111100010102121122122212112121111111122221112222122121112211221221112222211211222111111111111", "positions_angstrom": [[9.99, 1.163, 5.407], [8.812, 2.422, 12.358], [0.546, 7.318, 17.598], [6.334, 0.602, 7.197], [10.185, 8.286, 9.393], [9.271, 4.994, 12.286], [8.995, 3.69, 11.376], [0.263, 9.729, 11.479], [8.33, 4.993, 7.9], [7.31, 4.896, 9.164], [10.397, 2.018, 9.392], [5.292, 7.061, 9.63], [8.211, 9.464, 10.704], [10.205, 3.36, 10.325], [10.016, 8.405, 7.788], [2.273, 7.023, 7.017], [2.165, 5.665, 6.119], [9.094, 6.442, 13.044], [5.89, 4.426, 8.484], [10.462, 2.546, 6.197], [2.137, 4.033, 8.189], [7.879, 7.685, 5.974], [5.34, 3.815, 13.855], [8.198, 4.75, 6.283], [9.816, 9.944, 7.287], [5.176, 10.099, 6.645], [4.969, 8.501, 6.867], [7.59, 0.715, 6.179], [7.988, 2.077, 13.748], [6.822, 6.428, 9.619], [8.616, 7.689, 7.412], [6.815, 3.202, 13.774], [9.644, 1.317, 16.079], [9.654, 8.722, 10.869], [2.608, 6.528, 8.542], [7.712, 4.001, 10.418], [9.007, 10.452, 5.962], [4.376, 3.079, 12.679], [5.431, 5.403, 13.491], [7.721, 0.333, 9.981], [5.144, 7.9, 14.067], [3.49, 7.952, 6.423], [6.188, 6.618, 14.275], [9.55, 7.512, 11.916], [9.044, 1.183, 9.646], [6.688, 1.172, 10.896], [8.546, 9.016, 5.21], [8.399, 4.539, 16.566], [6.987, 0.029, 8.562], [0.841, 7.789, 7.067], [8.214, 6.169, 5.44], [1.482, 3.083, 5.836], [2.017, 0.842, 12.633], [3.871, 8.876, 11.626], [6.249, 7.796, 6.129], [5.566, 3.624, 7.085], [2.848, 5.162, 9.356], [7.575, 6.861, 13.469], [1.187, 1.243, 10.052], [2.477, 4.132, 6.604], [10.492, 2.224, 7.779], [8.364, 0.49, 16.642], [4.355, 5.724, 9.816], [2.89, 9.836, 10.665], [2.168, 2.644, 14.762], [5.664, 2.043, 7.397], [4.088, 3.887, 6.456], [4.992, 8.235, 8.456], [1.548, 0.152, 11.235], [6.736, 4.058, 6.036], [2.214, 4.693, 10.73], [9.41, 3.754, 5.853], [3.53, 0.435, 20.776], [1.201, 0.387, 18.484], [2.118, 5.692, 21.261], [6.126, 9.404, 16.309], [9.954, 6.364, 14.406], [8.739, 2.193, 22.74], [8.74, 9.189, 22.741], [2.145, 5.641, 19.131], [1.003, 0.442, 20.975], [6.254, 3.943, 20.976], [0.681, 9.193, 22.787], [3.147, 7.344, 14.327], [10.034, 0.441, 22.368], [9.057, 2.338, 14.955], [2.513, 5.332, 13.898], [2.119, 9.192, 21.261], [1.822, 2.193, 19.214], [8.74, 5.693, 22.743], [2.453, 0.354, 16.97], [7.89, 4.227, 18.425], [4.962, 1.263, 18.268], [7.469, 6.029, 19.156], [9.997, 9.726, 18.647], [7.657, 2.221, 19.132], [2.531, 7.352, 18.103], [4.446, 10.262, 17.126], [8.782, 7.436, 20.783], [3.489, 9.19, 22.734], [8.782, 0.437, 20.784], [0.68, 2.193, 22.788], [2.182, 0.55, 14.785], [4.664, 3.709, 15.287], [1.068, 4.029, 18.463], [6.255, 0.444, 20.975], [3.529, 3.939, 20.778], [1.001, 3.942, 20.973], [4.782, 7.442, 22.362], [9.903, 5.158, 18.598], [7.37, 9.193, 21.268], [2.117, 2.193, 21.26], [4.357, 8.318, 17.849], [5.928, 2.192, 22.789], [2.972, 6.446, 16.267], [5.881, 4.117, 18.133], [10.293, 1.856, 17.554], [4.782, 0.441, 22.361], [10.034, 3.941, 22.367], [2.82, 4.315, 15.721], [7.504, 9.071, 19.035], [1.004, 7.441, 20.974], [6.255, 7.443, 20.977], [4.492, 3.089, 18.825], [4.782, 3.942, 22.362], [5.929, 5.691, 22.79], [2.404, 9.002, 14.892], [9.805, 5.868, 16.347], [4.703, 10.094, 12.442], [7.369, 2.193, 21.267], [3.487, 2.19, 22.731], [3.489, 5.693, 22.732], [0.682, 5.691, 22.787], [10.034, 7.441, 22.366], [8.507, 7.376, 17.065], [9.376, 7.687, 18.766], [3.531, 7.438, 20.776], [4.31, 0.447, 15.183], [0.876, 4.533, 16.527], [8.779, 3.94, 20.784], [7.369, 5.693, 21.269], [5.929, 9.194, 22.789], [8.293, 0.37, 18.579], [3.067, 3.702, 17.64], [2.073, 9.163, 19.102], [6.417, 7.678, 17.376], [5.047, 8.046, 10.901], [5.838, 9.966, 14.364], [4.677, 1.373, 11.229], [2.911, 7.889, 12.416], [2.054, 3.682, 12.613], [7.304, 0.63, 13.788], [0.29, 0.438, 15.378], [6.269, 6.466, 15.857]]}, "structure_after_r2SCAN": {"cell_angstrom": [10.5, 10.5, 28.0], "elements": "O O O Si O O Si O O Si Si Si O O Si Si O Si O Si O Si Si Si O O Si O Si O O O Si Si O O Si O O Si O O Si O O O O O O O O O O Si O Si Si O O Si O O O O O O O O Si O O O O Hf Hf O O O O O O O O Hf Hf O O Hf O O O Hf O O O O Hf Hf O O O O Hf O Hf O O O Hf O Hf Hf O O O O O Hf Hf Hf O O O Hf Hf O O Hf O Hf O O O Hf O Hf O O O O Hf O Hf O O Sc O Sc Bi O Bi O O O", "tags": "0110111100111100010000100000110111010111101111010000110011100111100010102121122122212112121111111122221112222122121112211221221112222211211222111111111111", "positions_angstrom": [[9.99, 1.163, 5.407], [8.844, 2.381, 12.263], [0.518, 7.304, 17.427], [6.334, 0.602, 7.197], [10.195, 8.297, 9.381], [9.321, 4.965, 12.232], [9.021, 3.672, 11.322], [0.27, 9.724, 11.459], [8.33, 4.993, 7.9], [7.31, 4.896, 9.164], [10.395, 2.004, 9.374], [5.307, 7.053, 9.62], [8.211, 9.488, 10.696], [10.242, 3.362, 10.281], [10.016, 8.405, 7.788], [2.273, 7.023, 7.017], [2.165, 5.665, 6.119], [9.087, 6.422, 12.952], [5.89, 4.426, 8.484], [10.462, 2.546, 6.197], [2.137, 4.033, 8.189], [7.879, 7.685, 5.974], [5.317, 3.817, 13.683], [8.198, 4.75, 6.283], [9.816, 9.944, 7.287], [5.176, 10.099, 6.645], [4.969, 8.501, 6.867], [7.59, 0.715, 6.179], [7.952, 2.103, 13.62], [6.836, 6.424, 9.614], [8.616, 7.689, 7.412], [6.822, 3.274, 13.566], [9.607, 1.302, 15.903], [9.647, 8.737, 10.844], [2.608, 6.528, 8.542], [7.726, 3.985, 10.393], [9.007, 10.452, 5.962], [4.352, 3.053, 12.538], [5.349, 5.416, 13.335], [7.707, 0.354, 9.981], [5.121, 7.896, 13.936], [3.49, 7.952, 6.423], [6.147, 6.601, 14.133], [9.532, 7.492, 11.834], [9.033, 1.197, 9.637], [6.661, 1.204, 10.866], [8.546, 9.016, 5.21], [8.364, 4.537, 16.375], [6.987, 0.029, 8.562], [0.841, 7.789, 7.067], [8.214, 6.169, 5.44], [1.482, 3.083, 5.836], [2.061, 0.832, 12.517], [3.874, 8.868, 11.54], [6.249, 7.796, 6.129], [5.566, 3.624, 7.085], [2.849, 5.164, 9.346], [7.554, 6.79, 13.352], [1.189, 1.208, 9.978], [2.477, 4.132, 6.604], [10.492, 2.224, 7.779], [8.339, 0.446, 16.442], [4.362, 5.721, 9.798], [2.886, 9.803, 10.557], [2.177, 2.598, 14.658], [5.664, 2.043, 7.397], [4.088, 3.887, 6.456], [4.992, 8.235, 8.456], [1.56, 0.118, 11.148], [6.736, 4.058, 6.036], [2.232, 4.688, 10.713], [9.41, 3.754, 5.853], [3.442, 0.403, 20.563], [1.126, 0.358, 18.298], [2.03, 5.659, 21.048], [6.108, 9.392, 16.201], [9.974, 6.404, 14.288], [8.65, 2.161, 22.528], [8.652, 9.157, 22.529], [2.078, 5.612, 18.938], [0.915, 0.41, 20.763], [6.166, 3.911, 20.763], [0.593, 9.16, 22.575], [3.12, 7.304, 14.179], [9.946, 0.409, 22.155], [9.006, 2.364, 14.834], [2.437, 5.297, 13.776], [2.031, 9.159, 21.048], [1.753, 2.151, 19.011], [8.651, 5.661, 22.53], [2.413, 0.305, 16.811], [7.833, 4.201, 18.213], [4.949, 1.244, 18.1], [7.372, 5.997, 18.937], [9.914, 9.712, 18.455], [7.598, 2.192, 18.916], [2.499, 7.319, 17.945], [4.415, 10.228, 16.991], [8.694, 7.404, 20.571], [3.401, 9.157, 22.521], [8.694, 0.405, 20.572], [0.592, 2.16, 22.576], [2.173, 0.506, 14.661], [4.664, 3.692, 15.124], [1.012, 3.985, 18.273], [6.167, 0.412, 20.763], [3.441, 3.907, 20.565], [0.913, 3.909, 20.76], [4.694, 7.409, 22.15], [9.849, 5.148, 18.409], [7.282, 9.16, 21.056], [2.029, 2.16, 21.048], [4.32, 8.288, 17.698], [5.84, 2.16, 22.576], [2.962, 6.413, 16.118], [5.828, 4.09, 17.928], [10.245, 1.839, 17.371], [4.694, 0.408, 22.148], [9.946, 3.909, 22.154], [2.821, 4.283, 15.593], [7.422, 9.027, 18.841], [0.916, 7.409, 20.762], [6.167, 7.411, 20.765], [4.474, 3.065, 18.666], [4.694, 3.909, 22.149], [5.841, 5.659, 22.577], [2.321, 8.942, 14.718], [9.788, 5.852, 16.201], [4.676, 10.104, 12.345], [7.281, 2.161, 21.055], [3.399, 2.158, 22.519], [3.401, 5.661, 22.52], [0.594, 5.658, 22.575], [9.946, 7.409, 22.154], [8.48, 7.364, 16.895], [9.346, 7.683, 18.581], [3.443, 7.405, 20.564], [4.275, 0.386, 15.052], [0.85, 4.502, 16.35], [8.691, 3.908, 20.572], [7.281, 5.66, 21.057], [5.84, 9.162, 22.576], [8.18, 0.325, 18.366], [3.034, 3.679, 17.502], [1.998, 9.131, 18.907], [6.375, 7.63, 17.25], [5.09, 8.044, 10.881], [5.831, 9.943, 14.248], [4.629, 1.383, 11.117], [2.898, 7.854, 12.273], [1.944, 3.639, 12.539], [7.242, 0.676, 13.684], [0.255, 0.443, 15.188], [6.211, 6.434, 15.713]]}, "run_times": ["melt and quench of 2 cells with the learned potential PET-MAD, 64 runs (154 atoms): 2,175 to 4,203 s each on 4 vCPUs (AMD EPYC, Intel Xeon).", "r²SCAN relaxation, 128 runs (154 atoms): 75 to 1,168 s each on 16 vCPUs (AMD EPYC, Intel Xeon).", "HSE06 single point, 4 runs (154 atoms): 345 to 671 s each on 16 vCPUs (AMD EPYC, Intel Xeon)."]}